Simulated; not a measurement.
{"formula": "KTlSiSe3", "space_group": "C2/m", "property": "Bader charges", "method": {"name": "r²SCAN+rVV10, with Bader's analysis of the density", "program": "our DFT code", "known_error": "In our tests on over 100 crystals, our DFT code's and VASP's mean charges of an element differed by 0.01 e in the median, and by about 0.3 e at most, in perchlorates, where our DFT code's match a calculation with all the electrons."}, "notes": ["A Bader charge is not an oxidation state: in a salt it's usually smaller, and in an alloy it also counts how the atoms share the space.", "Our own script averages the atoms' charges, and gives any maximum of the density on a bond between two like atoms of a non-metal or metalloid to those atoms.", "The values leave out spin–orbit coupling.", "The remaining notes are on the crystal's structure and ground state.", "The gap in r²SCAN+rVV10 is typically 20 to 30% too narrow, by our tests."], "structure": {"cell": {"a": 12.955, "b": 6.852, "c": 9.468, "beta": 122.67}, "sites": [["K", "4i", 0.201, 0, 0.8254], ["Tl", "4i", 0.3944, 0, 0.6051], ["Si", "4i", 0.1137, 0, 0.1837], ["Se", "4g", 0, 0.2524, 0], ["Se", "4i", 0.1038, 0, 0.4112], ["Se", "4i", 0.3036, 0, 0.2334]], "relaxed_in": "r²SCAN+rVV10", "starting_structure": "a calculated one, made by putting other elements into a structure from the Materials Project or the Crystallography Open Database and relaxing it with the learned potential PET-OMat"}, "values": {"mean_charges_e": {"K": 0.83, "Tl": 0.55, "Si": 2.22, "Se": -1.2}, "mean_basin_volumes_Å3": {"K": 22.6, "Tl": 31.7, "Si": 8.4, "Se": 38.0}}, "ground_state": {"method": "r²SCAN+rVV10", "program": "our DFT code", "energy_above_hull_meV_per_atom": 0, "magnetic_order": "none"}, "run_times": {"this_property": ["Our DFT code, r²SCAN+rVV10 single point with Bader charges (12 atoms, 108 k-points): 19 s on 16 vCPUs (Intel Xeon)."]}}